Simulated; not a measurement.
{"formula": "Y12Ni6Te", "space_group": "Im-3", "property": "electric field gradients and quadrupole couplings", "method": {"name": "r²SCAN", "program": "our DFT code", "known_error": "In our tests on 74 crystals, 83 quadrupole couplings of various elements lay typically 10% from the measured ones, and within 25% four times in five, though small ones can be far off."}, "notes": ["The gradients are for atoms at rest. Vzz is the tensor's principal value of largest size. A coupling is the size of eQVzz/h, for the isotope's tabulated quadrupole moment Q (Stone, IAEA, INDC(NDS)-0833, 2021).", "Spin–orbit coupling is left out, which can move the gradients at and beside Te. In our tests it moved some heavy elements' by next to nothing, and Bi's in Bi₂Se₃ by over half.", "The gradient at Ni is less sure than the known error says. In our repeats of gradients over 0.3 × 10²¹ V/m² that passed our other checks, our DFT code's and VASP's sizes differed by over a quarter at 17 of 48 sites of Ni and 12 of 44 of Ir, against 4% of all others."], "caution": "Some of these results are doubtful; see the notes after them.", "values": {"sites": {"Y": {"Vzz_1e21_V_per_m2": -6.07, "asymmetry": 0.95}, "Ni": {"Vzz_1e21_V_per_m2": 7.67, "asymmetry": 0.81, "Vzz_axis": "along ⟨100⟩", "isotope": "61Ni", "quadrupole_coupling_size_MHz": 30.1, "highest_NQR_line_MHz": 16.6}, "Te": {"Vzz_1e21_V_per_m2": 0.0}}}, "structure": {"cell": {"a": 9.772}, "sites": [["Y", "24g", 0, 0.1888, 0.3094], ["Ni", "12e", 0.1234, 0, 0.5], ["Te", "2a", 0, 0, 0]], "relaxed_in": "r²SCAN", "starting_structure": "a calculated one from the Alexandria database"}, "ground_state": {"method": "r²SCAN", "program": "our DFT code", "energy_above_hull_meV_per_atom": 13, "magnetic_order": "none"}, "notes_on_the_results": {"notes": ["By Löwdin's projections, Ni's d orbitals hold 8.89 electrons, and dxy + dx²−y² − (dxz + dyz)/2 − dz² is +0.03, with z along the axis of Vzz. These counts move charge from anions to cations, so they compare only between sites with like neighbours, and to about 0.03 electron. A positive imbalance makes Vzz more positive, but uneven p orbitals, which aren't counted, often outweigh it.", "At Y, a coarser mesh of k-points may change the gradient by up to a quarter, or by 0.04 × 10²¹ V/m² where it is small.", "Where the asymmetry is near 1, Vzz's sign and axis say little."]}, "run_times": {"this_property": ["Our DFT code, r²SCAN single point with electric field gradients (19 atoms, 8×8×8 k-mesh): 21 s on 16 vCPUs (Intel Xeon).", "Our DFT code, r²SCAN single point with electric field gradients (19 atoms, 6×6×6 k-mesh): 31 s on 4 vCPUs (AMD EPYC).", "Our DFT code, r²SCAN single point (19 atoms, 6×6×6 k-mesh): 42 s on 4 vCPUs (AMD EPYC).", "Together these used 10 vCPU-minutes."]}}